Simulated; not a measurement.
{"formula": "NaS2", "space_group": "I-42d", "property": "point defect", "of": {"defect": "Na vacancy", "site": ["Na", "8d", 0.2708, 0.25, 0.125]}, "method": {"name": "r²SCAN supercell at one k-point, searched from several starting structures in PBEsol, corrected for its size, and set against HSE06's band edges", "program": "VASP 6.6.1, with our DFT code for the band edges and the permittivity, and pydefect 0.10.1 for the correction", "known_error": "This sort of defect wasn't checked systematically, but donors' levels deeper than 0.1 eV were 0.4 eV from measured ones on average, and anion vacancies' 0.6 eV, and localised holes were up to 0.8 eV too deep; formation energies were 0.5 eV off for Schottky and Frenkel pairs, nearly all in halides, and a like calculation of neutral oxygen vacancies was 0.8 eV off."}, "notes": ["The remaining notes are on the crystal's structure and ground state.", "The gap in r²SCAN is typically 20 to 30% too narrow, by our tests."], "caution": "Some of these results are doubtful; see the notes after them.", "structure": {"cell": {"a": 9.622, "c": 11.714}, "sites": [["Na", "8c", 0, 0, 0.1747], ["Na", "8d", 0.2708, 0.25, 0.125], ["S", "16e", 0.0325, 0.2531, 0.2968], ["S", "16e", 0.1171, 0.6468, 0.6483]], "relaxed_in": "r²SCAN", "starting_structure": "a measured one from the Crystallography Open Database"}, "values": {"host_band_gap_eV": 3.09, "stable_charges": [0, -1], "further_charges_may_be_stable": true, "transition_levels": [{"charges": "0/-1", "above_valence_band_eV": 1.09, "below_conduction_band_eV": 2.0, "kind": "hole localised at the defect"}], "formation_energy_with_fermi_level_at_valence_band_top_eV": {"0": 0.78, "-1": 1.86}, "formation_energy_with_fermi_level_in_mid_gap_eV": 0.32, "growth_for_these_energies": {"favours_the_defect": "most", "chemical_potentials_from_elements_at_0_K_eV": {"Na": -2.1}, "in_equilibrium_with": ["solid Na₂S₅ from the Materials Project"]}, "opposite_growth": {"chemical_potentials_from_elements_at_0_K_eV": {"Na": -1.9}, "in_equilibrium_with": ["solid Na₂S₂ from the Materials Project"], "adds_to_formation_energy_eV": 0.21}, "unpaired_electrons": {"0": 1, "-1": 0}}, "ground_state": {"method": "r²SCAN", "program": "our DFT code", "energy_above_hull_meV_per_atom": 0, "magnetic_order": "none"}, "notes_on_the_results": {"notes": ["Charges from +3 to −1 were calculated, in a supercell of 48 atoms whose images lie 9.6 Å apart. There, at one mean-value k-point, away from Γ, VASP relaxed 16 defect structures with PBEsol, and then, with r²SCAN, the best at each charge that the defect held. A relaxation stops, often at its first step in the second functional, once it is predicted to gain under 4 meV more in the first or 8 meV in the second, and that gain is counted. One that runs out of steps may have up to 50 meV left. The size correction (after Kumagai and Oba) uses a static permittivity of 8.0 to 8.7 by axis. Of two sites it is on the one that is lowest at a charge of +1, by 0.06 eV in PBEsol. Its other charges were started only there, and on another site its levels may differ.", "Aligned by the mean electrostatic potential, HSE06's valence-band top lies 0.46 eV below r²SCAN's, and its conduction-band bottom 0.33 eV above r²SCAN's, whose gap is 2.31 eV with the supercell's settings. Unless it is said below, a deep level stays put while those edges move, so its depth changes by that edge's shift.", "At the level (0/−1) the hole is localised on and around one S (one with 2 Na and 2 S neighbours). Its energy is taken from the orbital that it empties, in the distorted cell with that orbital filled, since r²SCAN would spread it out, and moves with the valence-band top from r²SCAN to HSE06. In our tests holes that spread this far over their neighbours came out 0.2 to 0.3 eV too deep in a cell of the usual size. It isn't known whether the defect can turn positive, since no starting structure put a second hole into the first one's distortion.", "At a charge of −1, its 8 nearest S (at first 2.88 to 3.49 Å away) move about 0.1 Å outwards. At a charge of 0 the defect has the localised hole. 28% of its orbital is on one S, with 61% in all on three more S nearby. The first S's 2 bonds to S, of 2.06 Å, change by between −0.08 and +0.02 Å, and its 2 bonds to Na, of 3.05 Å, lengthen by between 0.00 and 0.48 Å. The S moves 0.42 Å relative to those neighbours.", "The following capture's numbers are only for information, and aren't settled, since the carrier is loosely trapped, and in GaN such a one's emission came out 0.8 eV too low. At a charge of 0 the defect can capture an electron from the conduction-band bottom, which frees 2.00 eV. The atoms then move, by 4.6 amu^½ Å in mass-weighted distance, and give 0.67 eV to phonons, so the emission peaks at 1.33 eV. Of that relaxation, 0.20 eV is the correction for the cell's size, mostly for the ions' polarisation beyond it. The motion and its forces are only those within the cell. By the forces that set off that motion, the phonons' mean energy is 27 meV, and so the Huang–Rhys factor is 25. That makes the band 0.31 eV wide at half its height in the cold, and 0.46 eV at 300 K. The two states' parabolas cross 0.66 eV up, which is the classical barrier to capture without light. Any error in HSE06's gap passes into these energies.", "These further numbers aren't settled. A state at a charge of +1 isn't counted, since this method can't put a further, loosely held hole on the same footing as the trapped first one. If it is counted, then by r²SCAN's own states, at +3, +2, +1, 0 and −1, without the trapped one, (+1/0) lies 0.36 eV above the valence-band top.", "By this method a hole also traps itself in the perfect crystal, by 0.40 eV, so no more than the rest of its depth binds it to the defect.", "With the Fermi level less than 1.23 eV below the conduction-band bottom its energy is below zero, so it would form until it had pushed the Fermi level back.", "HSE06 often makes so wide a gap too narrow, by a few tenths of an eV or, in the widest, by over 2 eV, so levels may lie further from one edge or both than is given, and one just inside the true gap may be missed. The edges' error also passes into the formation energies of charged states, and of those with a shallow or localised carrier."]}, "run_times": {"this_property": ["Our DFT code, r²SCAN single point (24 atoms, 16 k-points): 11 s on 4 vCPUs (Intel Xeon).", "Our DFT code, HSE06 single point with band energies (24 atoms, 16 k-points, bands at 5 k-points): 3.3 min on 16 vCPUs (Intel Xeon).", "Our DFT code, r²SCAN single point with band energies (24 atoms, 45 k-points, bands at 4 k-points): 13 s on 4 vCPUs (Intel Xeon).", "Our DFT code, r²SCAN DFPT Γ-point phonons, permittivity and Born charges with their ground state (24 atoms, 3×3×3 k-mesh, further k-points of its own for the field's response): 56 s on 16 vCPUs (Intel Xeon).", "pydefect, finite-size charge corrections, 32 runs: 2 to 5 s each on 4 vCPUs (AMD EPYC), summing to 82 s.", "Its runs, timed or not, include those on the perfect crystal, and any on an element, but not those behind its hull of competing phases."]}}